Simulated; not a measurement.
{"formula": "LaYCu2O2Se2", "space_group": "P4mm", "property": "dielectric response", "method": {"name": "r²SCAN perturbation theory, at 0 K", "program": "dft", "known_error": "In our tests against measurements, in r²SCAN, electronic permittivities over 5, in transition metals' compounds, were typically 16% too high (12 crystals), and static ones under 20 in those compounds were 13% off (10, mostly measured at room temperature)."}, "notes": ["Our six compounds of Cu had electronic permittivities 15 to 38% too high.", "The indices and the reflectance, at normal incidence, hold well below the gap and above the vibrations, and the polarisability is by Clausius and Mossotti's relation. A single permittivity is a mean over directions, and the single index and the reflectance follow from the mean electronic permittivity. The principal indices are listed lowest first, and the birefringence is their spread.", "Tensors have x along a and y in the plane of a and b, and a Born tensor is that of the atom at its site's listed position, with a row for each direction of the field. An element's sites are numbered in the structure's order.", "The listed frequencies are harmonic, at Γ and transverse, with each degenerate set given once. Stability away from Γ wasn't calculated.", "The static permittivity is for a cell that keeps its shape, so it leaves out any part from a piezoelectric strain.", "The remaining notes are on the crystal's structure and ground state.", "r²SCAN binds monovalent Cu in oxides too weakly against divalent Cu and the metal, by about 0.1 eV for each Cu atom in our test against measurement. So it makes Cu₂O unstable against CuO and Cu, though the real one is stable.", "r²SCAN puts Cu's and Ag's filled d levels too high, so such a compound's gap is typically 0.6 to 1.1 eV too narrow, and can close."], "caution": "Some of these results are doubtful; see the notes after them.", "values": {"static_permittivity": 19.7, "electronic_permittivity": 7.13, "ionic_permittivity": 12.6, "refractive_index": 2.67, "principal_refractive_indices": [2.525, 2.741, 2.741], "birefringence": 0.216, "reflectance_below_the_gap": 0.207, "electronic_polarisability_Å3_per_formula_unit": 22.1, "static_permittivity_tensor": [[21.8, 0, 0], [0, 21.8, 0], [0, 0, 15.4]], "electronic_permittivity_tensor": [[7.51, 0, 0], [0, 7.51, 0], [0, 0, 6.37]], "born_charges_e": [{"site": "La", "mean": 4.6, "tensor": [[4.48, 0, 0], [0, 4.48, 0], [0, 0, 4.84]]}, {"site": "Y", "mean": 4.55, "tensor": [[4.56, 0, 0], [0, 4.56, 0], [0, 0, 4.53]]}, {"site": "Cu", "mean": 0.84, "tensor": [[1.05, 0, 0], [0, 0.94, 0], [0, 0, 0.52]]}, {"site": "O", "mean": -3.19, "tensor": [[-3.12, 0, 0], [0, -2.97, 0], [0, 0, -3.47]]}, {"site": "Se1", "mean": -2.2, "tensor": [[-2.48, 0, 0], [0, -2.48, 0], [0, 0, -1.65]]}, {"site": "Se2", "mean": -2.25, "tensor": [[-2.47, 0, 0], [0, -2.47, 0], [0, 0, -1.81]]}], "infrared_active_frequencies_cm-1": [53, 61, 94, 114, 136, 149, 159, 176, 222, 332, 460, 480], "permittivity_that_each_adds": [1.01, 0.67, 0.86, 4.63, 0.14, 1.2, 0.01, 0.0, 0.0, 3.09, 0.96, 0.0], "other_optical_frequencies_cm-1": [95, 329], "highest_polar_longitudinal_frequency_cm-1": 559}, "structure": {"cell": {"a": 3.966, "c": 8.777}, "sites": [["La", "1a", 0, 0, 0], ["Y", "1b", 0.5, 0.5, 0.2681], ["Cu", "2c", 0.5, 0, 0.6329], ["O", "2c", 0.5, 0, 0.1476], ["Se", "1a", 0, 0, 0.461], ["Se", "1b", 0.5, 0.5, 0.8084]], "relaxed_in": "r²SCAN", "starting_structure": "a calculated one from the Open Quantum Materials Database"}, "ground_state": {"method": "r²SCAN", "program": "dft", "energy_above_hull_meV_per_atom": 19, "magnetic_order": "none"}, "notes_on_the_results": {"notes": ["The k-mesh may be coarse for the vibrations. It wasn't refined further, since a small error in their forces would change the static permittivity by under 4%.", "Of the 12.6 that the ions add to the mean permittivity, 4.63 comes from the vibration at 114 cm⁻¹ (kinetic energy 60% Se and 30% Cu), 3.09 from that at 332 cm⁻¹ (88% O) and 1.20 from that at 149 cm⁻¹ (56% Se and 40% Cu). The lowest vibration that adds 0.1 or more is at 53 cm⁻¹ (55% Cu and 33% Se), and adds 1.01. The polar vibrations' mean frequency, weighted by what each adds and taken over inverse squares, is 108 cm⁻¹.", "The lowest optical vibration's kinetic energy is 55% Cu and 33% Se, and the highest one's 100% O."]}, "run_times": {"this_property": ["r²SCAN DFPT Γ-point phonons, permittivity and Born charges with their ground state (8 atoms, 100 k-points, 324-point k-mesh for the density and further k-points of its own for the field's response): 77 s on 16 vCPUs (Intel Xeon)."]}}